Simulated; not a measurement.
{"material": "ScGa on InAs(001)", "family": "metallic compounds on III–V and II–VI semiconductors", "design": {"semiconductor": "InAs", "face": "(001)", "contact": "ScGa"}, "name": "ScGa on InAs(001)", "semiconductor": "InAs", "semiconductor_face": "(001)", "contact": "ScGa", "contact_structure": "relaxed from COD 2310243", "contact_space_group": "Cmcm", "spin": "none, so any magnetic order is left out", "terminating_element": null, "segregated_element": null, "method": "Periodic cells of alternating semiconductor and contact, each with two interfaces and its own orientation of the contact, which takes the strain. The learned potential PET-MAD chose each cell's endings and arrangement. Our DFT code then relaxed all but the semiconductor's middle in r²SCAN (PAW, 480 eV). A barrier joins r²SCAN's Fermi level to the bulk's HSE06 band edges through the electrostatic potential in that middle, with spin–orbit coupling in the valence edge. It and the interface energy are means of the cell's two interfaces. The interface energy is against the bulk semiconductor and the strained contact, whose strain energy is the learned potential's, at the chemical potentials given, which are in the middle of any range that is left free, and against the pure element for any added atoms. That with no reservoir has each cell at the potentials that favour it least, of those that the two crystals allow. A relaxation has settled once its forces are under 0.12 eV/Å and the next step promises under 0.03 eV, or once they are under 0.35 eV/Å and two steps have gained under 0.03 eV.", "check_against_measurements": {"summary": "This method failed its comparison with measurements on such contacts. Against 47 published barriers of cleanly laid contacts on III–V crystals, nearly all pure metals and two on an antimony-covered face, it was 0.30 eV off (root mean square), and 0.19 eV too low on average. The difference between two contacts on one crystal was 0.22 eV off, which is worse than the 0.17 eV of predicting none, though the difference between two semiconductors under one metal did beat that. These compounds, the ordered alloys and interface energies are unchecked. So these values are this method's, and aren't known to be a real contact's.", "properties": {}}, "notes": ["arsenic's chemical potential is against its layers as r²SCAN relaxed them, which lie much further apart than in grey arsenic", "every interface is clean and at 0 K; the search lets the outer 3 to 4 Å of each crystal mix, which for a reactive metal can take up most or all of the contact, as that may be only 11 Å thick", "the search is short and can miss the lowest arrangement, and the barriers have no image lowering or band bending", "the k-mesh is shifted to leave out the zone's centre, so states at a band's very edge aren't sampled; a negative barrier means that the Fermi level lies in the band, and its size is rough", "VASP supplied the band edges' small steps from the k-mesh to the true extrema, and the spin–orbit shift"], "caution": "Some of these results are doubtful; see the notes after them.", "electron_barrier_eV": -0.63, "hole_barrier_eV": 0.88, "hse06_band_gap_eV": 0.25, "interface_energy_J_per_m2": -1.3, "interface_energy_with_no_reservoir_J_per_m2": -0.22, "values_are": "means over the cells", "cells_without_a_result": 0, "barrier_standard_error_eV": 0.22, "barrier_standard_error_is": "from the difference between a cell's two interfaces", "chemical_potentials_against_the_elements_eV": {"In": -0.39, "As": -0.39, "Sc": -0.7, "Ga": -0.7}, "cells": [{"contact_face": "(010)", "contact_strains_percent": [-0.1, -4.6], "area_angstrom2": 74.6, "formula": "As34Ga20In28Sc31", "electron_barrier_eV": -0.63, "hole_barrier_eV": 0.88, "interface_energy_J_per_m2": -1.3, "rough_electron_barriers_at_the_semiconductors_upper_and_lower_faces_from_the_field_in_its_middle_eV": [-0.4, -0.85], "depth_of_the_deepest_atom_whose_bonding_differs_from_the_bulks_angstrom": 4.6, "k_mesh": [4, 4, 1], "largest_force_eV_per_angstrom": 0.045, "relaxation_settled": true, "thickest_mixed_layer_angstrom": 2.4, "contact_atoms": 51, "contact_atoms_over_3.6_angstrom_from_the_semiconductors": 30, "structure_from_the_learned_potential": {"lattice_angstrom": [[8.638, 0.0, 0.0], [0.0, 8.638, 0.0], [-0.003, -3.901, 36.592]], "species": ["Ga", "Ga", "Ga", "Ga", "Ga", "Sc", "Sc", "Sc", "Sc", "Sc", "Sc", "Sc", "Sc", "Sc", "Sc", "As", "As", "As", "As", "As", "In", "Sc", "In", "In", "In", "As", "As", "As", "As", "In", "In", "In", "In", "As", "As", "As", "As", "In", "In", "In", "In", "As", "As", "As", "As", "In", "In", "In", "In", "As", "As", "As", "As", "In", "In", "In", "In", "As", "As", "As", "As", "In", "In", "In", "In", "As", "As", "As", "As", "In", "In", "In", "In", "As", "As", "As", "As", "As", "Sc", "Sc", "Sc", "Sc", "Sc", "Sc", "Sc", "Sc", "Sc", "Sc", "Ga", "Ga", "Ga", "Ga", "Ga", "Ga", "Ga", "Ga", "Ga", "Ga", "Sc", "Sc", "Sc", "Sc", "Sc", "Sc", "Sc", "Sc", "Sc", "Sc", "Ga", "Ga", "Ga", "Ga", "Ga"], "cartesian_positions_angstrom": [[0.449, 5.2, -14.255], [3.869, 6.938, -14.237], [7.351, 0.014, -14.241], [5.604, 3.476, -14.246], [2.167, 1.744, -14.203], [6.482, 6.068, -13.713], [8.203, 2.603, -13.701], [4.757, 0.888, -13.666], [1.287, 7.785, -13.566], [3.031, 4.352, -13.573], [3.938, 6.947, -11.369], [0.377, 5.162, -11.38], [2.132, 1.766, -11.294], [5.683, 3.52, -11.31], [7.269, -0.003, -11.259], [6.468, 6.102, -11.075], [8.21, 2.537, -11.055], [4.683, 0.938, -10.961], [3.045, 4.378, -10.681], [1.303, 7.764, -10.642], [8.039, 4.187, -8.712], [1.924, 5.972, -8.666], [5.268, 0.086, -8.44], [8.232, 0.076, -8.303], [5.02, 4.131, -8.381], [4.274, 6.462, -7.182], [4.326, 2.066, -6.899], [0.003, 6.449, -6.907], [0.014, 2.252, -6.903], [6.478, 2.16, -5.344], [6.478, 6.478, -5.344], [2.16, 2.16, -5.344], [2.16, 6.478, -5.344], [6.478, 4.319, -3.818], [6.478, 0.0, -3.818], [2.16, 4.319, -3.818], [2.16, 0.0, -3.818], [0.0, 0.0, -2.29], [0.0, 4.319, -2.29], [4.319, 0.0, -2.29], [4.319, 4.319, -2.29], [0.0, 2.16, -0.764], [0.0, 6.478, -0.764], [4.319, 2.16, -0.764], [4.319, 6.478, -0.764], [2.16, 6.478, 0.764], [2.16, 2.16, 0.764], [6.478, 6.478, 0.764], [6.478, 2.16, 0.764], [2.16, 0.0, 2.29], [2.16, 4.319, 2.29], [6.478, 0.0, 2.29], [6.478, 4.319, 2.29], [4.319, 4.319, 3.818], [4.319, 0.0, 3.818], [0.0, 4.319, 3.818], [0.0, 0.0, 3.818], [4.319, 6.478, 5.344], [4.319, 2.16, 5.344], [0.0, 6.478, 5.344], [0.0, 2.16, 5.344], [6.478, 2.166, 6.827], [6.478, 6.48, 6.802], [2.158, 2.169, 6.909], [2.159, 6.483, 6.878], [6.424, 4.311, 8.346], [6.527, 0.016, 8.342], [1.963, 4.334, 8.509], [2.354, 8.636, 8.505], [0.085, 8.258, 9.74], [4.229, 4.724, 9.745], [8.403, 5.306, 9.815], [4.552, 7.668, 9.821], [0.396, 1.266, 12.09], [3.929, 3.064, 12.092], [7.341, 4.694, 12.275], [5.621, 8.273, 12.278], [2.163, 6.484, 12.352], [1.346, 3.874, 12.555], [2.977, 0.46, 12.558], [6.48, 2.166, 12.576], [8.232, 7.263, 12.592], [4.732, 5.703, 12.597], [0.419, 1.283, 14.882], [3.904, 3.048, 14.884], [7.362, 4.755, 14.964], [5.599, 8.214, 14.965], [2.162, 6.484, 14.987], [3.011, 0.466, 15.506], [1.312, 3.862, 15.506], [6.48, 2.165, 15.506], [8.196, 7.348, 15.534], [4.765, 5.618, 15.538], [1.286, 8.229, 17.164], [4.74, 1.316, 17.152], [3.033, 4.741, 17.165], [8.216, 3.016, 17.152], [6.479, 6.484, 17.188], [2.159, 2.167, 17.822], [5.625, 3.89, 17.81], [3.878, 7.36, 17.812], [0.44, 5.613, 17.812], [7.329, 0.444, 17.807], [1.299, 8.209, 20.065], [4.738, 1.3, 20.064], [3.021, 4.756, 20.069], [8.211, 3.028, 20.06], [6.476, 6.479, 20.069], [2.159, 2.165, 20.719], [5.61, 3.894, 20.701], [3.876, 7.351, 20.718], [0.446, 5.605, 20.719], [7.34, 0.432, 20.687]]}, "structure_relaxed_in_r2scan": {"lattice_angstrom": [[8.638, 0.0, 0.0], [0.0, 8.638, 0.0], [0.001, -3.894, 36.54]], "species": ["Ga", "Ga", "Ga", "Ga", "Ga", "Sc", "Sc", "Sc", "Sc", "Sc", "Sc", "Sc", "Sc", "Sc", "Sc", "As", "As", "As", "As", "As", "In", "Sc", "In", "In", "In", "As", "As", "As", "As", "In", "In", "In", "In", "As", "As", "As", "As", "In", "In", "In", "In", "As", "As", "As", "As", "In", "In", "In", "In", "As", "As", "As", "As", "In", "In", "In", "In", "As", "As", "As", "As", "In", "In", "In", "In", "As", "As", "As", "As", "In", "In", "In", "In", "As", "As", "As", "As", "As", "Sc", "Sc", "Sc", "Sc", "Sc", "Sc", "Sc", "Sc", "Sc", "Sc", "Ga", "Ga", "Ga", "Ga", "Ga", "Ga", "Ga", "Ga", "Ga", "Ga", "Sc", "Sc", "Sc", "Sc", "Sc", "Sc", "Sc", "Sc", "Sc", "Sc", "Ga", "Ga", "Ga", "Ga", "Ga"], "cartesian_positions_angstrom": [[0.443, 5.199, -14.218], [3.875, 6.922, -14.209], [7.35, 0.01, -14.189], [5.604, 3.468, -14.192], [2.166, 1.736, -14.162], [6.479, 6.062, -13.69], [8.21, 2.604, -13.678], [4.75, 0.869, -13.639], [1.296, 7.782, -13.556], [3.027, 4.336, -13.556], [3.927, 6.928, -11.387], [0.378, 5.147, -11.38], [2.139, 1.76, -11.313], [5.678, 3.508, -11.303], [7.249, -0.007, -11.246], [6.464, 6.089, -11.031], [8.198, 2.521, -11.015], [4.676, 0.937, -10.93], [3.023, 4.386, -10.666], [1.317, 7.732, -10.713], [8.036, 4.226, -8.712], [1.894, 6.034, -8.676], [5.28, 0.063, -8.431], [8.243, 0.117, -8.37], [4.996, 4.14, -8.399], [4.276, 6.453, -7.121], [4.323, 2.06, -6.873], [0.012, 6.512, -6.865], [0.01, 2.276, -6.885], [6.478, 2.16, -5.344], [6.478, 6.478, -5.344], [2.16, 2.16, -5.344], [2.16, 6.478, -5.344], [6.478, 4.319, -3.818], [6.478, 0.0, -3.818], [2.16, 4.319, -3.818], [2.16, 0.0, -3.818], [0.0, 0.0, -2.29], [0.0, 4.319, -2.29], [4.319, 0.0, -2.29], [4.319, 4.319, -2.29], [0.0, 2.16, -0.764], [0.0, 6.478, -0.764], [4.319, 2.16, -0.764], [4.319, 6.478, -0.764], [2.16, 6.478, 0.764], [2.16, 2.16, 0.764], [6.478, 6.478, 0.764], [6.478, 2.16, 0.764], [2.16, 0.0, 2.29], [2.16, 4.319, 2.29], [6.478, 0.0, 2.29], [6.478, 4.319, 2.29], [4.319, 4.319, 3.818], [4.319, 0.0, 3.818], [0.0, 4.319, 3.818], [0.0, 0.0, 3.818], [4.319, 6.478, 5.344], [4.319, 2.16, 5.344], [0.0, 6.478, 5.344], [0.0, 2.16, 5.344], [6.479, 2.163, 6.849], [6.479, 6.48, 6.837], [2.159, 2.163, 6.94], [2.159, 6.481, 6.907], [6.447, 4.308, 8.359], [6.51, 0.017, 8.357], [1.96, 4.334, 8.505], [2.359, 8.63, 8.504], [0.082, 8.281, 9.788], [4.236, 4.688, 9.789], [8.416, 5.346, 9.868], [4.54, 7.622, 9.87], [0.403, 1.279, 12.117], [3.918, 3.05, 12.117], [7.338, 4.707, 12.291], [5.623, 8.26, 12.292], [2.162, 6.484, 12.32], [1.339, 3.879, 12.6], [2.983, 0.45, 12.6], [6.48, 2.165, 12.619], [8.229, 7.274, 12.621], [4.732, 5.694, 12.621], [0.415, 1.28, 14.9], [3.906, 3.05, 14.899], [7.365, 4.753, 14.981], [5.596, 8.214, 14.983], [2.162, 6.484, 15.003], [3.005, 0.467, 15.493], [1.317, 3.863, 15.492], [6.479, 2.165, 15.491], [8.196, 7.347, 15.524], [4.764, 5.62, 15.522], [1.284, 8.228, 17.176], [4.735, 1.32, 17.152], [3.04, 4.739, 17.175], [8.225, 3.01, 17.15], [6.479, 6.482, 17.179], [2.16, 2.165, 17.824], [5.639, 3.892, 17.815], [3.884, 7.355, 17.816], [0.439, 5.613, 17.816], [7.321, 0.436, 17.814], [1.299, 8.21, 20.044], [4.743, 1.296, 20.043], [3.026, 4.76, 20.043], [8.212, 3.031, 20.04], [6.478, 6.483, 20.049], [2.162, 2.166, 20.703], [5.618, 3.897, 20.677], [3.878, 7.353, 20.706], [0.446, 5.608, 20.701], [7.338, 0.435, 20.66]]}}], "notes_on_the_results": {"notes": ["in cell 1 the two interfaces together are rich in the semiconductor's anions, as the search could choose among a face's endings and add atoms; a real contact with fewer to draw on could have another barrier", "at electron barriers under 0.11 eV the Fermi level is inside r²SCAN's own conduction band, whose electrons may hold the barrier up", "in its cell the two crystals have mixed, so the interface isn't abrupt: the barrier there is that of the mixed layer found, and not of the contact's own crystal and face, and the interface energy includes the heat of that reaction, as far as this thin cell and short search let it go", "the search could add or remove atoms at the chemical potentials given, as if from a reservoir, and the interface energy includes what that gained; had the two crystals been their only source, with pure elements left over, the same cells would give −0.22 J/m², or less if those elements reacted in turn"]}, "run_times": ["structure search with the learned potential PET-MAD, 2 runs (113 to 125 atoms): 506 to 585 s each on 16 vCPUs (AMD EPYC, Intel Xeon).", "r²SCAN relaxation in our DFT code (113 atoms): 96 s on 16 vCPUs (AMD EPYC).", "r²SCAN single point in our DFT code (113 atoms): 805 s on 16 vCPUs (AMD EPYC)."]}